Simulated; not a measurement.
{"formula": "LiSrBrCl2", "space_group": "P2_1/m", "property": "effective masses", "method": {"name": "r²SCAN+rVV10 without spin–orbit coupling or phonons, as the bare bands' conductivity masses, averaged over each edge's carriers at 300 K", "program": "The DFT code and BoltzTraP2 26.3.1", "known_error": "We have no test on bands as narrow as its holes', whose masses depend strongly on the functional, and whose real carriers often hop as small polarons, while in our tests the electrons' masses of 12 semiconductors were 8% off HSE06's."}, "notes": ["A carrier's mass is the harmonic mean over directions.", "The distance to the next band is the least at one k-point, among the states within 0.1 eV of the edge.", "Coordinates of k are in the reciprocal axes of the conventional cell.", "The remaining notes are on the crystal's structure and ground state.", "The gap of a halide in r²SCAN+rVV10 is typically 25 to 35% too narrow, by our tests."], "structure": {"cell": {"a": 7.608, "b": 4.865, "c": 7.7, "beta": 104.33}, "sites": [["Li", "2e", 0.0016, 0.25, 0.1682], ["Sr", "2e", 0.5737, 0.25, 0.7524], ["Br", "2e", 0.6579, 0.25, 0.1677], ["Cl", "2e", 0.3072, 0.25, 0.4082], ["Cl", "2e", 0.9678, 0.25, 0.8413]], "relaxed_in": "r²SCAN+rVV10", "starting_structure": "a calculated one from the Alexandria database"}, "values": {"electron_mass_mₑ": 0.42, "electron_masses_by_direction_mₑ": {"along b": 0.4, "normal to the ab plane": 0.42, "along a": 0.43}, "electron_density_of_states_mass_mₑ": 0.41, "effective_density_of_conduction_states_at_300_K_per_cm3": 6.6e+18, "conduction_bottom_at": "Γ", "distance_to_the_next_conduction_band_eV": 0.3, "hole_mass_mₑ": 3.1, "hole_masses_by_direction_mₑ": {"along b": 2.3, "at 5° from [10−1]": 2.7, "at 5° from [101]": 5.9}, "hole_density_of_states_mass_mₑ": 3.4, "effective_density_of_valence_states_at_300_K_per_cm3": 1.6e+20, "valence_top_at": "zone-boundary point k = (0.5, 0, −0.5)", "distance_to_the_next_valence_band_eV": 0.01}, "ground_state": {"method": "r²SCAN+rVV10", "program": "dft", "energy_above_hull_meV_per_atom": 81, "magnetic_order": "none"}, "run_times": {"this_property": ["r²SCAN+rVV10 single point with band energies, 5 runs (10 atoms, 32 k-points): from 5 s (bands at 256 k-points) to 21 s (bands at 320 k-points) on 16 vCPUs, summing to 58 s.", "r²SCAN+rVV10 single point with band energies (10 atoms, 32 k-points, bands at 5 k-points): 12 s on 4 vCPUs (Intel Xeon).", "BoltzTraP2, band interpolation and Boltzmann transport (10 atoms, 8 bands, 579 irreducible k-points): 23 s on 4 vCPUs (AMD EPYC).", "Together these used 18 vCPU-minutes."]}}